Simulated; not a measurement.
{"formula": "Tl3V2F7", "space_group": "I4/mmm", "property": "relaxed structure and formation energy", "method": {"name": "r²SCAN+U (U = 1 eV on V)", "program": "our DFT code", "known_error": "On oxides and halides with a U in our tests, it missed measured formation enthalpies by 0.03 eV per atom and volumes by 1% on average. Its competing phases and elements may have used any of our builds. Put on one zero, their energies agreed within 0.13 meV per atom in nine of ten, but about one magnetic run in fifty ended in another state."}, "notes": ["A learned potential took the relaxation's first steps, and DFT finished it. No distortion of lower symmetry was looked for, except any that an order of spins or orbitals brings, so the crystal may be unstable against one.", "The values with spin–orbit coupling rest on a further run, with no atom moved and the spins started along c. All the others leave it out. In our tests on six compounds, our DFT code and VASP differed by 0.01 eV per atom on average in the coupling's effect on the formation energy.", "The hull is built from a list of measured and predicted phases of these elements, in the same method. Most of those were relaxed by a learned potential and then loosely by DFT, which in a few left the potential's cell as it was.", "The energies of the metals with a U, and of O₂, F₂ and Cl₂, each have a shift that is fitted to measured formation enthalpies.", "In our tests on fluorides of Cr and Co, the method favoured the metal's higher valence by about 0.2 eV per metal atom, which bears on the energy above the hull.", "A label such as Tl1 counts that element's sites, in the structure's order.", "The formation energy is relative to hcp Tl, V's fitted energy and F₂'s fitted energy.", "Our list of phases has no other structure of this formula, so none was compared.", "Its gap is called direct or indirect in the zone of the magnetic cell, which is twice as large as the crystal's primitive cell and folds its bands.", "In our tests on five chlorides and bromides, the gap in r²SCAN with a U was up to 1.5 eV too narrow. We have tested no fluoride, whose gap may be several eV too narrow.", "With spin–orbit coupling a gap in r²SCAN+U is usually too narrow, so it needn't be nearer the real one than the gap without.", "r²SCAN+U can choose the wrong magnetic order, or give one to a crystal that really has none."], "values": {"formation_energy_eV_per_atom": -2.485, "energy_above_hull_meV_per_atom": 18, "band_gap_eV": 1.15, "gap_is_direct": true, "least_direct_gap_eV": 1.15, "density_g_per_cm3": 7.26, "volume_Å3_per_atom": 16.15, "magnetic_order": "antiferromagnetic", "kind_of_order_is_decided_in_this_method": true, "net_moment_μB_per_formula_unit": 0.0, "formation_energy_with_spin_orbit_eV_per_atom": -2.436, "band_gap_with_spin_orbit_eV": 0.95, "dimensions_of_bonding": 3, "is_polar": false, "nearest_neighbours_Å": {"V–F": 2.06, "Tl–F": 2.8}, "neighbours": {"Tl1": "12 F (4 at 2.95 and 8 at 2.97 Å) [TlF₁₂ cuboctahedron]", "Tl2": "9 F (1 at 2.80, 4 at 2.93 and 4 at 2.95 Å)", "V": "6 F (1 at 2.06, 4 at 2.08 and 1 at 2.11 Å) [VF₆ octahedron]", "F1": "2 V at 2.11 Å (180° apart) and 4 Tl at 2.95 Å", "F2": "1 V at 2.06 Å and 5 Tl (1 at 2.80 and 4 at 2.95 Å)", "F3": "2 V at 2.08 Å (179° apart) and 4 Tl (2 at 2.93 and 2 at 2.97 Å)"}, "shortest_distances_of_other_pairs_Å": {"Tl–V": 3.61}, "lowest_mixture_of_other_formulas": [{"formula": "TlVF3", "space_group": "Pm-3m", "share_of_atoms": 0.625, "formation_energy_eV_per_atom": -2.61, "structure_is_by_analogy": true}, {"formula": "Tl2VF5", "space_group": "C2/c", "share_of_atoms": 0.333, "formation_energy_eV_per_atom": -2.614, "structure_is_from": "Alexandria"}, {"formula": "Tl", "share_of_atoms": 0.042}], "energy_above_that_mixture_meV_per_atom": 18}, "structure": {"cell": {"a": 4.167, "c": 22.324}, "sites": [["Tl", "2a", 0, 0, 0], ["Tl", "4e", 0, 0, 0.1875], ["V", "4e", 0, 0, 0.4055], ["F", "2b", 0, 0, 0.5], ["F", "4e", 0, 0, 0.313], ["F", "8g", 0, 0.5, 0.095]], "relaxed_in": "r²SCAN+U (U = 1 eV on V)", "before_relaxation": {"source": "a calculated one from the Alexandria database", "space_group": "I4/mmm", "cell": {"a": 4.26, "c": 22.686}, "sites": [["Tl", "2a", 0, 0, 0], ["Tl", "4e", 0, 0, 0.1875], ["V", "4e", 0, 0, 0.405], ["F", "2b", 0, 0, 0.5], ["F", "4e", 0, 0, 0.3119], ["F", "8g", 0, 0.5, 0.095]]}}, "notes_on_the_results": {"notes": ["Through its 12 F, Tl1 shares faces with 6 Tl and 8 V, and corners with 12 Tl. Through its 9 F, Tl2 shares faces with 5 Tl and 4 V, edges with 4 Tl, and corners with 8 Tl and 1 V. Through its 6 F, V shares faces with 8 Tl, and corners with 1 Tl and 5 V (V–F–V 179 to 180°).", "The relaxed crystal is itself among the listed phases, one from Alexandria.", "Occupations of the d shells' natural orbitals, out of 1 for each spin, with U = 1 eV on V: V, majority 0.99 × 3, 0.11 × 2 and minority 0.10, 0.09, 0.04 × 3."]}, "run_times": {"relaxation_and_ground_state": ["The learned potential PET-OMat, first guess at the structure, which DFT may not use (12 atoms): 11 s on 4 vCPUs (AMD EPYC).", "Our DFT code, r²SCAN+U single point, 8 runs (spin-polarised): from 13 s (12 atoms, 100 k-points, light settings) to 28 s (24 atoms, 50 k-points, light settings) on 4 vCPUs (Intel Xeon), summing to 2.7 min.", "Our DFT code, r²SCAN+U single point, 4 runs (24 atoms, spin-polarised, light settings): from 7 s (64 k-points) to 15 s (100 k-points) on 16 vCPUs (Intel Xeon), summing to 44 s.", "Our DFT code, r²SCAN+U relaxation, 4 runs (spin-polarised): from 9 s (12 atoms, 200 k-points, 2 steps) to 47 s (24 atoms, 100 k-points, 4 steps) on 16 vCPUs (Intel Xeon), summing to 79 s.", "Our DFT code, r²SCAN+U single point (12 atoms, 100 k-points, light settings): 13 s on 4 vCPUs (Intel Xeon).", "Our DFT code, r²SCAN+U single point with band energies, 7 runs (24 atoms, spin-polarised): from 11 s (24 k-points, bands at 12 k-points) to 63 s (100 k-points, bands at 34 k-points) on 16 vCPUs (Intel Xeon), summing to 4.4 min.", "Our DFT code, r²SCAN+U+SOC single point with band energies, 2 runs (24 atoms, 24 k-points): 36 s (with a search for the band edges over many further k-points) and 49 s (bands at 12 k-points) on 16 vCPUs (Intel Xeon).", "Together these used 2.3 vCPU-hours."]}}